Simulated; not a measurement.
{"material": "amorphous Si₄O₅N₂", "defect": "Ti in place of Si", "method": "These results are calculated by density functional theory, in the hybrid HSE06 unless a key names another functional. The film is modelled by 6 periodic cells, with no surface, which were chosen from 32 for a low energy, a wide gap and few dangling bonds. First learned NEP potentials quenched them from the melt at about 4 K/ps and a chosen density, with springs against gas molecules, and the learned PET-MAD-S 1.6 annealed those. r²SCAN then aged each by keeping whichever of over 100 local disturbances lowered it, and r²SCAN+rVV10 relaxed it to zero stress. Plain r²SCAN then relaxed its atoms once more. Each site is a random Si atom of a cell. The film only relaxes about the defect, and isn't melted or annealed with it, so an impurity that was there during growth may be bonded otherwise. Our plane-wave PAW DFT code relaxed each charge at fixed volume and spin, first in r²SCAN (500 eV) from distorted starts and from the neighbouring charges' structures, and then in HSE06 (450 eV) from the best of those, at the k-point (¼, ¼, ¼), with Γ too for the band edges. Spin–orbit coupling and zero-point motion are left out. Charged cells have Kumagai and Oba's correction, and vertical levels that of Gake et al., both in our own code, with the film's dielectric constants from perturbation theory in r²SCAN, at Γ in one to three of its cells.", "known_error": "In our tests, mostly on vacancies, H and main-group guests in oxides and nitrides, a site's thermodynamic level in HSE06 moved by 0.05 eV in VASP at the same structures (root mean square), by 0.2 in a cell four times as large, and by 0.2 with 60% more starts, which moved a mean of six sites by 0.1. Most hardly moved, and a few by 1 eV or more. Those starts moved HSE06's vertical levels by 0.4 eV, and formation energies in both HSE06 and r²SCAN by 0.2, apart from two sites in Si₃N₄. Where we compared them, HSE06's gaps of such cells lay from about 1.5 eV under measured ones (SiO₂ and AlN) to about 1 over (Nb₂O₅), so whether a level near an edge is in a real film's gap isn't settled.", "check_against_measurements": "We found no measured level of an identified defect in an amorphous nitride. In HSE06, eleven vertical levels in amorphous oxides were 0.9 eV from measured absorption, photoemission and detrapping energies (root mean square), which misses our bar of 0.6, though an absorption also has the attraction that these leave out. The error in a change was 1.2 eV, against 2.1 for predicting none. HSE06's thermodynamic levels in two silicate glasses failed against redox potentials in melts: under 80% of pairs were in order, and changes were worse than predicting none. A melt compensates each charge and these cells don't, and the errors follow the defect's charge, by about 1 eV for each unit.", "warnings": ["Some of these results are doubtful; see the notes after them."], "definitions": "A level is the Fermi level at which two relaxed charges are equal in energy, whatever barrier lies between them. A vertical level keeps the atoms of its first charge, and has no attraction between electron and hole. Each method's edges are its own highest filled and lowest empty levels of the same cell with nothing added. They can be tail states, and they and the film's own traps can lie on the miscoordinated atoms that a fast quench leaves. U is the level at which a charge gains an electron less that at which it loses one. It is given only at sites where every carrier is on or beside the defect, and the spin on the Ti changes in both steps with no bond between anions made or broken, so its mean needn't be the difference of the mean levels. A carrier counts as spread if under about half of it lies in a sphere of 15 atoms' volume. So small a cell can't hold a shallow, hydrogen-like state. A state with no unpaired electron is spin-restricted. Each method has its own state of each charge, which is the lowest that it found, except that one with a spread carrier has to be 0.7 eV lower to count, and one with a carrier trapped elsewhere 0.5 eV. Charges that weren't tried can be lower, as the film itself can trap further carriers. A bond is any contact within 0.45 Å of the covalent radii's sum that no third atom bridges at over 80°. Formation energies have the Fermi level at the method's own valence edge, and exchange atoms with ω-Ti and Si. They leave out what the glass itself gained, where undoing the defect shows a gain. If the Ti held all the change, its formal valence would be the charge plus 4. An atom's spin or share is that in its Voronoi cell.", "charges_tried": ["+1", "0", "−1", "−2"], "site": "2 of 6", "place_angstrom": [1.54, 2.6, 2.43], "bonds_of_the_Si_that_was_there_in_r2scan": "O at 1.63, O at 1.64, N at 1.71, N at 1.75 Å", "the_host_cells_atoms_by_number_of_bonds_in_r2scan": {"N": {"3": 20}, "O": {"2": 50}, "Si": {"4": 40}}, "structure_before_relaxing_made_from_the_r2scan_host": {"lattice_angstrom": [[11.634, -0.256, 0.171], [-0.246, 10.845, -0.217], [0.17, -0.221, 11.274]], "positions_angstrom": {"N1": [8.32, 10.47, 7.7], "N2": [6.98, 2.44, 10.48], "N3": [9.08, 9.71, 2.35], "N4": [3.96, 1.21, 9.97], "N5": [8.33, 8.08, 0.65], "N6": [2.62, 1.89, 1.25], "N7": [1.81, 10.09, 5.14], "N8": [1.41, 1.36, 3.61], "N9": [5.89, -0.08, 9.21], "N10": [10.74, 10.32, 4.77], "N11": [5.42, 3.19, 5.36], "N12": [10.48, 3.26, 8.0], "N13": [1.07, 9.55, 2.85], "N14": [8.21, -0.28, 4.99], "N15": [11.22, 9.08, 0.45], "N16": [10.86, 7.43, 2.22], "N17": [5.6, 4.95, 9.58], "N18": [10.18, 1.37, 3.58], "N19": [5.34, 3.08, 8.09], "N20": [-0.11, 7.8, 4.72], "O21": [5.24, 10.31, 4.9], "O22": [11.15, 0.43, 7.83], "O23": [4.52, 2.61, 2.85], "O24": [7.87, 3.74, 8.15], "O25": [1.38, 0.36, 10.49], "O26": [5.9, 7.86, 4.61], "O27": [11.75, 2.07, 5.91], "O28": [9.12, 4.36, 5.88], "O29": [1.71, 5.86, 5.17], "O30": [5.25, 1.02, 0.85], "O31": [6.88, 5.55, 5.53], "O32": [10.81, 0.75, 0.96], "O33": [8.95, 2.41, 1.3], "O34": [11.31, 6.09, 7.1], "O35": [4.63, 5.37, 6.89], "O36": [10.32, 8.5, 7.99], "O37": [0.43, 4.8, 9.52], "O38": [9.09, 1.88, 6.39], "O39": [10.16, 10.27, 9.82], "O40": [7.41, 8.49, 9.22], "O41": [11.44, 5.17, 3.67], "O42": [3.54, 6.33, 0.11], "O43": [1.93, 2.99, 10.53], "O44": [6.6, 1.35, 3.65], "O45": [4.68, 5.6, 4.21], "O46": [3.8, 8.44, 5.98], "O47": [1.3, 2.67, 8.06], "O48": [5.39, 4.92, 1.01], "O49": [9.62, 3.59, 10.44], "O50": [6.78, 3.88, 3.09], "O51": [9.83, 5.87, 9.06], "O52": [6.67, 6.44, 2.63], "O53": [2.02, 3.88, 3.31], "O54": [6.73, 1.18, 6.71], "O55": [2.93, 9.96, 7.92], "O56": [6.09, 7.11, 11.06], "O57": [4.26, 7.54, 2.4], "O58": [2.06, 6.27, 2.49], "O59": [3.76, 0.11, 2.95], "O60": [8.78, 6.82, 6.79], "O61": [7.9, 4.72, 0.89], "O62": [6.95, 9.66, 11.48], "O63": [6.14, 9.01, 7.02], "O64": [4.24, 1.04, 7.07], "O65": [9.13, 6.36, 4.19], "O66": [6.45, 9.67, 2.68], "O67": [0.09, 3.08, 1.82], "O68": [2.95, 4.62, 8.71], "O69": [2.01, 8.18, 0.84], "O70": [1.51, 8.06, 6.86], "Si71": [2.51, 9.27, 6.49], "Si72": [5.29, 8.89, 5.67], "Si73": [11.56, 1.11, 4.63], "Si74": [6.72, -0.16, 4.16], "Si75": [0.34, 9.4, 4.43], "Si76": [10.49, 4.37, 9.31], "Si77": [3.0, 7.06, 1.46], "Si78": [7.26, 8.17, 10.78], "Si79": [9.61, -0.23, 3.99], "Si80": [10.37, 1.9, 1.97], "Si81": [0.77, 6.97, 5.93], "Si82": [4.51, 4.57, 8.3], "Si83": [0.61, 8.67, 1.5], "Si84": [8.27, 3.31, 0.14], "Si85": [5.83, 2.75, 3.75], "Si86": [5.39, 4.93, 5.53], "Si87": [6.72, 4.99, 1.93], "Si88": [8.46, 5.8, 5.57], "Si89": [2.5, 1.51, 10.84], "Si90": [2.34, -0.09, 3.72], "Si91": [1.65, 3.8, 9.18], "Si92": [5.25, 5.72, 11.05], "Si93": [8.2, 0.55, 6.51], "Si94": [1.43, 5.33, 3.64], "Si95": [11.58, -0.48, 11.16], "Si96": [4.25, 0.28, 8.54], "Si97": [6.59, 3.53, 9.15], "Si98": [11.54, 2.0, 7.51], "Si99": [5.68, 1.1, 10.53], "Si100": [7.59, 9.44, 1.58], "Si101": [9.94, 10.1, 8.23], "Si102": [10.06, 6.89, 7.78], "Si103": [6.86, 9.72, 8.29], "Si104": [9.06, 3.33, 7.1], "Si105": [5.33, 6.9, 3.45], "Si106": [5.42, 2.12, 6.72], "Si107": [4.08, 1.36, 1.93], "Si108": [10.67, 6.61, 3.7], "Si109": [9.84, 8.48, 1.32], "Ti110": [1.54, 2.6, 2.43]}}, "gap_in_hse06_ev": 5.33, "gap_in_r2scan_ev": 4.35, "levels": [{"charges": "+1/0", "above_valence_edge_in_hse06_ev": 0.04, "below_conduction_edge_in_hse06_ev": 5.29, "above_valence_edge_in_r2scan_ev": -0.37, "notes_on_hse06": ["Here a carrier lies mainly on the film's atoms beyond the defect's first neighbours at charge +1, in a trap that the film has anyway or that the defect made."]}, {"charges": "0/−1", "above_valence_edge_in_hse06_ev": 3.77, "below_conduction_edge_in_hse06_ev": 1.55, "above_valence_edge_in_r2scan_ev": 3.34}, {"charges": "−1/−2", "above_valence_edge_in_hse06_ev": 5.81, "below_conduction_edge_in_hse06_ev": -0.49, "above_valence_edge_in_r2scan_ev": 4.8, "notes_on_hse06": ["Here it lies above the conduction edge, so charge −2 is at best metastable."]}], "vertical_levels": [{"from_charge": "0", "to_charge": "−1", "above_valence_edge_in_hse06_ev": 4.97, "below_conduction_edge_in_hse06_ev": 0.35}, {"from_charge": "−1", "to_charge": "0", "above_valence_edge_in_hse06_ev": 2.59, "below_conduction_edge_in_hse06_ev": 2.74}, {"from_charge": "−2", "to_charge": "−1", "above_valence_edge_in_hse06_ev": 1.88, "below_conduction_edge_in_hse06_ev": 3.44}], "u_by_charge_in_hse06_ev": {"−1": 2.04}, "states_in_hse06": [{"charge": "+1", "unpaired_electrons": 1, "carriers": "some trapped elsewhere in the film", "lowest_of_the_charges_tried_at_fermi_levels": "below 0.04 eV", "formation_energy_in_r2scan_ev": -0.18, "correction_included_in_hse06_ev": 0.43, "bonds_of_the_added_Ti": "O at 1.79, O at 1.79, N at 1.92, N at 1.95 Å", "atoms_with_most_spin": [{"atom": "N13", "spin": 0.44, "from_the_added_atom_angstrom": 4.0, "bonds": "Si at 1.73, Si at 1.74, Si at 1.78 Å"}, {"atom": "N8", "spin": 0.37, "from_the_added_atom_angstrom": 1.9, "bonds": "Si at 1.74, Si at 1.74, Ti at 1.95 Å"}], "unpaired_electrons_tried_in_either_method": [1], "starts": {"HSE06": 3, "r²SCAN": 8}, "largest_force_ev_per_angstrom": 0.032, "relaxed_positions_of_atoms_that_moved_over_0.15_angstrom": {"N6": [2.67, 1.68, 1.15], "O29": [1.75, 6.01, 5.25], "O32": [11.01, 0.85, 0.97], "O33": [8.88, 2.27, 1.22], "O53": [2.02, 3.93, 3.56], "O67": [-0.1, 3.29, 1.83], "Ti110": [1.56, 2.76, 2.28]}}, {"charge": "0", "unpaired_electrons": 0, "lowest_of_the_charges_tried_at_fermi_levels": "above 0.04 eV and below 3.77 eV", "formation_energy_in_r2scan_ev": -0.55, "bonds_of_the_added_Ti": "O at 1.81, O at 1.81, N at 1.86, N at 1.94 Å", "unpaired_electrons_tried_in_either_method": [0], "starts": {"HSE06": 1, "r²SCAN": 7}, "largest_force_ev_per_angstrom": 0.012, "relaxed_positions_of_atoms_that_moved_over_0.15_angstrom": {"N6": [2.68, 1.71, 1.15], "O29": [1.76, 6.05, 5.25], "O32": [10.98, 0.84, 0.96], "O53": [2.09, 4.02, 3.55], "O67": [-0.07, 3.27, 1.84], "Si94": [1.47, 5.46, 3.75], "Ti110": [1.59, 2.74, 2.37]}}, {"charge": "−1", "unpaired_electrons": 1, "carriers": "on or beside the defect", "lowest_of_the_charges_tried_at_fermi_levels": "above 3.77 eV", "formation_energy_in_r2scan_ev": 2.79, "correction_included_in_hse06_ev": 0.28, "bonds_of_the_added_Ti": "O at 1.86, O at 1.93, N at 1.99, N at 2.07 Å", "atoms_with_most_spin": [{"atom": "Ti110", "spin": 0.88}], "unpaired_electrons_tried_in_either_method": [1], "starts": {"HSE06": 1, "r²SCAN": 10}, "largest_force_ev_per_angstrom": 0.021, "relaxed_positions_of_atoms_that_moved_over_0.15_angstrom": {"N6": [2.63, 1.53, 1.12], "N20": [-0.2, 7.95, 4.82], "O23": [4.41, 2.54, 2.75], "O25": [1.38, 0.3, 10.3], "O29": [1.76, 6.15, 5.24], "O32": [10.99, 0.89, 0.93], "O33": [8.87, 2.27, 1.22], "O41": [11.45, 5.33, 3.81], "O53": [2.0, 4.01, 3.7], "O67": [-0.14, 3.43, 1.7], "O70": [1.46, 8.18, 6.97], "Si81": [0.72, 7.12, 6.0], "Si85": [5.7, 2.71, 3.69], "Si89": [2.55, 1.38, 10.76], "Si94": [1.44, 5.47, 3.78], "Si107": [4.07, 1.2, 1.86], "Si108": [10.64, 6.73, 3.79], "Ti110": [1.58, 2.83, 2.33]}}, {"charge": "−2", "unpaired_electrons": 0, "carriers": "on or beside the defect", "formation_energy_in_r2scan_ev": 7.59, "correction_included_in_hse06_ev": 1.19, "bonds_of_the_added_Ti": "O at 1.79, O at 1.83, N at 2.06, N at 2.23, Si at 2.66 Å", "other_minima": [{"uncorrected_energy_over_this_in_hse06_ev": -0.27, "unpaired_electrons": 0, "carriers": "some trapped elsewhere in the film"}, {"uncorrected_energy_over_this_in_hse06_ev": -0.27, "unpaired_electrons": 2, "carriers": "some trapped elsewhere in the film"}], "unpaired_electrons_tried_in_either_method": [0, 2], "starts": {"HSE06": 3, "r²SCAN": 21}, "largest_force_ev_per_angstrom": 0.02, "relaxed_positions_of_atoms_that_moved_over_0.15_angstrom": {"N3": [9.08, 9.86, 2.3], "N6": [2.69, 1.78, 1.14], "N8": [1.55, 1.55, 3.6], "N10": [10.82, 10.42, 4.67], "N16": [10.75, 7.5, 2.37], "N20": [-0.14, 7.91, 4.83], "O25": [1.48, 0.16, 10.43], "O26": [5.75, 7.78, 4.53], "O29": [1.53, 5.77, 5.48], "O32": [11.09, 0.84, 0.98], "O33": [8.96, 2.24, 1.19], "O34": [11.22, 6.21, 7.23], "O36": [10.25, 8.54, 8.13], "O41": [11.24, 5.23, 3.93], "O43": [1.81, 2.78, 10.46], "O45": [4.67, 5.46, 4.25], "O53": [2.41, 4.76, 1.52], "O57": [4.14, 7.12, 2.3], "O58": [1.9, 6.53, 3.07], "O60": [8.67, 6.82, 6.99], "O65": [9.03, 6.56, 4.37], "O67": [-0.08, 3.39, 1.73], "O69": [1.73, 7.62, 0.9], "Si73": [11.68, 1.22, 4.52], "Si77": [2.73, 6.45, 1.57], "Si83": [0.6, 8.53, 1.57], "Si88": [8.39, 5.88, 5.69], "Si94": [1.28, 5.25, 3.88], "Si102": [9.98, 6.94, 7.94], "Si105": [5.22, 6.74, 3.4], "Si108": [10.6, 6.7, 3.86], "Ti110": [1.69, 3.26, 2.17]}}], "notes_on_the_results": {"warnings": ["HSE06 often shares a hole between two O in silica, as at five of our six sites of Al there, where spin resonance finds it on one."]}}